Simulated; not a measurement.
{"formula": "BaZnF4", "space_group": "I4/mcm", "property": "effective masses", "method": {"name": "r²SCAN without spin–orbit coupling or phonons, as the bare bands' conductivity masses, averaged over each edge's carriers at 300 K", "program": "The DFT code and BoltzTraP2 26.3.1", "known_error": "We have no test on bands as narrow as its holes', whose masses depend strongly on the functional, and whose real carriers often hop as small polarons, while in our tests the electrons' masses of 12 semiconductors were 8% off HSE06's."}, "notes": ["A carrier's mass is the harmonic mean over directions.", "The distance to the next band is the least at one k-point, among the states within 0.1 eV of the edge.", "The remaining notes are on the crystal's structure and ground state.", "The gap of a halide in r²SCAN is typically 25 to 35% too narrow, by our tests."], "caution": "The crystal's structure or ground state is in some doubt; see the notes after the results.", "values": {"electron_mass_mₑ": 0.6, "electron_density_of_states_mass_mₑ": 0.59, "effective_density_of_conduction_states_at_300_K_per_cm3": 1.1e+19, "conduction_bottom_at": "Γ", "distance_to_the_next_conduction_band_eV": 2.12, "hole_mass_mₑ": 7.0, "hole_masses_by_direction_mₑ": {"in the ab plane": 12, "along c": 3.9}, "hole_density_of_states_mass_mₑ": 18, "effective_density_of_valence_states_at_300_K_per_cm3": 1.9e+21, "valence_top_at": "Γ", "distance_to_the_next_valence_band_eV": 0.0}, "structure": {"cell": {"a": 5.925, "c": 11.26}, "sites": [["Ba", "4a", 0, 0, 0.25], ["Zn", "4d", 0, 0.5, 0], ["F", "16l", 0.168, 0.668, 0.1187]], "relaxed_in": "r²SCAN", "starting_structure": "a calculated one from the Open Quantum Materials Database"}, "ground_state": {"method": "r²SCAN", "program": "dft", "energy_above_hull_meV_per_atom": 104, "magnetic_order": "none"}, "notes_on_the_results": {"notes": ["Two bands meet at the valence top, to within 5 meV.", "The remaining notes are on the crystal's structure and ground state.", "Another structure of this formula, a measured one (COD 2104455) in space group Cmc2_1, lies 102 meV per atom below the crystal."]}, "run_times": {"this_property": ["r²SCAN single point with band energies, 2 runs (12 atoms, 75 k-points): 13 s (bands at 1 k-point) and 21 s (bands at 30 k-points) on 4 vCPUs (Intel Xeon).", "r²SCAN single point with band energies, 4 runs (12 atoms, 75 k-points): from 10 s (bands at 177 k-points) to 23 s (bands at 320 k-points) on 16 vCPUs (Intel Xeon), summing to 58 s.", "BoltzTraP2, band interpolation and Boltzmann transport (12 atoms, 3 bands, 390 irreducible k-points): 4 s on 4 vCPUs (AMD EPYC).", "Together these used 18 vCPU-minutes."]}}